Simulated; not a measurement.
{"formula": "K3MgCl5", "space_group": "I4/mcm", "property": "refractive index and optical absorption", "method": {"name": "r²SCAN+rVV10 by independent particles, moved to HSE06's gap, without excitons, local fields, phonons or spin–orbit coupling", "program": "dft", "known_error": "In our tests on 54 crystals with direct gaps over 1.2 eV, it missed the refractive index measured below the gap by 3% on average, while Abbe numbers were about a quarter too high, and absorption near the edge was often only half the measured."}, "notes": ["The onsets rest on HSE06's gap, which is too narrow in such halides, and leave out excitons, which lower a real edge and so take back part of that error. In our tests on five, that gap lay from 1.5 eV under the measured edge of absorption to 0.3 above it.", "The remaining notes are on the crystal's structure and ground state.", "The gap of a halide in r²SCAN+rVV10 is typically 25 to 35% too narrow, by our tests."], "structure": {"cell": {"a": 8.287, "c": 14.241}, "sites": [["K", "4a", 0, 0, 0.25], ["K", "8h", 0.1584, 0.6584, 0], ["Mg", "4b", 0, 0.5, 0.25], ["Cl", "4c", 0, 0, 0], ["Cl", "16l", 0.1538, 0.6538, 0.3514]], "relaxed_in": "r²SCAN+rVV10", "starting_structure": "a calculated one from the Alexandria database"}, "values": {"refractive_index_at_long_wavelengths": 1.6, "electronic_permittivity": 2.56, "refractive_index_at_589_nm": 1.62, "birefringence_at_long_wavelengths": 0.003, "birefringence_at_589_nm": 0.003, "abbe_number": 50, "onset_of_direct_absorption_at_1_per_μm_eV": 6.04, "onset_above_band_gap_eV": 0.24, "onset_of_direct_absorption_at_10_per_μm_eV": 7.5, "direct_absorption_at_589_nm_per_μm": 0, "efficiency_of_an_ideal_solar_cell_0.5_μm_thick_by_direct_absorption_percent": 0.0}, "ground_state": {"method": "r²SCAN+rVV10", "program": "dft", "energy_above_hull_meV_per_atom": 39, "magnetic_order": "none"}, "notes_on_the_results": {"notes": ["Every transition is moved up by 0.69 eV, which makes the least direct gap 5.95 eV, as in HSE06. The band gap in HSE06 is 5.80 eV, and without phonons nothing is absorbed between the two.", "The transition across r²SCAN+rVV10's least direct gap, at Γ, is forbidden or nearly so: its Kane energy 2|p|²/m is under 0.01 eV. The first transition at that point whose mean Kane energy is 1 eV or more lies 0.05 eV higher.", "The polarisations' onsets lie close together: their spread, from where one reaches 1 per μm to where all do, is 0.01 eV.", "Up to 13 eV, the mean ε₂, smoothed by 0.1 eV, has a peak of 4.4 at 9.4 eV."]}, "run_times": {"this_property": ["HSE06 single point with band energies (18 atoms, 16 k-points, bands at 2 k-points): 25 s on 16 vCPUs (AMD EPYC).", "r²SCAN+rVV10 single point with independent-particle optics (18 atoms, 32 k-points, 160 bands, k·p interpolation between the k-points): 95 s on 4 vCPUs (Intel Xeon).", "r²SCAN+rVV10 single point with independent-particle optics (18 atoms, 32 k-points, 1 k-point for the optics, 49 empty bands): 23 s on 4 vCPUs (AMD EPYC).", "Together these used 15 vCPU-minutes."]}}